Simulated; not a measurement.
{"formula": "NaLi3(NO3)4", "space_group": "R32", "property": "effective masses", "method": {"name": "r²SCAN without spin–orbit coupling or phonons, as the bare bands' conductivity masses, averaged over each edge's carriers at 300 K", "program": "The DFT code and BoltzTraP2 26.3.1"}, "notes": ["A carrier's mass is the harmonic mean over directions.", "The distance to the next band is the least at one k-point, among the states within 0.1 eV of the edge.", "A density-of-states mass gives the effective density of states at 300 K, and can lie under the conductivity mass where a band isn't parabolic.", "Values are capped at 50 mₑ. A heavier mass is only rough, and the interpolation's noise can make it far too light.", "Coordinates of k are in the reciprocal axes of the conventional cell.", "The remaining notes are on the crystal's structure and ground state.", "The gap in r²SCAN is typically 20 to 30% too narrow, by our tests."], "caution": "Some of these results are doubtful; see the notes after them.", "values": {"electron_mass_mₑ": 3.6, "electron_masses_by_direction_mₑ": {"in the ab plane": 2.8, "along c": 8.3}, "electron_density_of_states_mass_mₑ": 4.4, "effective_density_of_conduction_states_at_300_K_per_cm3": 2.3e+20, "conduction_bottom_at": "zone-boundary point k = (0, 1, 0.5)", "distance_to_the_next_conduction_band_eV": 0.41, "hole_mass_mₑ": 28, "hole_masses_by_direction_mₑ": {"in the ab plane": 22, "along c": "over 50"}, "hole_density_of_states_mass_mₑ": 14, "effective_density_of_valence_states_at_300_K_per_cm3": 1.3e+21, "valence_top_at": "zone-boundary point k = (0, 1, 0.5)", "distance_to_the_next_valence_band_eV": 0.22}, "structure": {"cell": {"a": 9.586, "c": 7.762}, "sites": [["Na", "3a", 0, 0, 0], ["Li", "9d", 0.5341, 0, 0], ["N", "3b", 0, 0, 0.5], ["N", "9e", 0.4621, 0, 0.5], ["O", "9e", 0.5925, 0, 0.5], ["O", "9e", 0.8696, 0, 0.5], ["O", "18f", -0.0007, 0.2034, 0.8175]], "relaxed_in": "r²SCAN", "starting_structure": "a calculated one from the Alexandria database"}, "ground_state": {"method": "r²SCAN", "program": "dft", "energy_above_hull_meV_per_atom": 12, "magnetic_order": "none"}, "notes_on_the_results": {"notes": ["Holes, whose edge lies at the zone-boundary point k = (0, 1, 0.5): 22.3 mₑ in the ab plane and 64 along c, with a harmonic mean of 28.5. Their density-of-states mass, with all bands and valleys, is 14.0 mₑ. At the edge's own wavevector, the next band lies 0.23 eV lower. Among the states within 0.1 eV of the edge, that vertical distance falls to about 0.22 eV."], "on_the_method": {"known_error": "We have no test on bands as narrow as its electrons' and holes', whose masses depend strongly on the functional, and whose real carriers often hop as small polarons."}}, "run_times": {"this_property": ["r²SCAN single point with band energies, 2 runs (20 atoms, 54 k-points): 24 s (bands at 27 k-points) and 33 s (bands at 44 k-points) on 4 vCPUs (Intel Xeon).", "r²SCAN single point with band energies, 3 runs (20 atoms, 54 k-points): from 18 s (bands at 146 k-points) to 37 s (bands at 320 k-points) on 16 vCPUs (Intel Xeon), summing to 78 s.", "BoltzTraP2, band interpolation and Boltzmann transport (20 atoms, 7 bands, 197 irreducible k-points): 5 s on 4 vCPUs (AMD EPYC).", "Together these used 25 vCPU-minutes."]}}